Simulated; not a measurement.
{"formula": "Zr5Rh3", "space_group": "P6_3/mcm", "property": "phonon-limited electrical resistivity", "method": {"name": "Harmonic phonons and their coupling to the electrons by linear response in r²SCAN, without spin–orbit coupling, and then the Boltzmann equation, whose result our own script scales to the converged plasma energy", "program": "dft", "known_error": "In our tests it gave 0.35 to 1.6 times the measured resistivities of 37 compounds, and typically 0.85 times."}, "notes": ["Its metals are perfectly ordered here, and a real alloy of them may not be. The resistivity is the ordered model's. Scattering by disorder is left out, and can far outweigh the phonons', so the disordered alloy's may be many times higher.", "The mesh of phonons stands for a supercell 11 Å wide. The electrons' smearing of 0.4 eV, with which the phonons were calculated, can hide a weak charge-density wave. For the sums over the Fermi surface, the phonons and their coupling were interpolated onto a much denser mesh.", "The resistivity that is given without an axis is the inverse of the conductivity's mean over directions, the mean free path is a mean too, and the plasma energy a root mean square.", "In our tests on 20 superconductors, λ in r²SCAN was typically 1.5 times the value inferred from experiment."], "caution": "Some of these results are doubtful; see the notes after them.", "values": {"resistivity_300K_microohm_cm": 180, "resistivity_by_axis_300K_microohm_cm": {"a": 290, "c": 98}, "resistivity_rise_300K_percent_per_K": 0.34, "resistivity_77K_microohm_cm": 38, "resistivity_of_8nm_wire_along_best_of_three_axes_300K_microohm_cm": 100, "current_weighted_mean_free_path_300K_nm": 1.1, "drude_lifetime_300K_fs": 3.5, "electronic_thermal_conductivity_by_wiedemann_franz_300K_W_per_m_K": 4.2, "plasma_energy_eV": 2.8, "plasma_energy_by_axis_eV": {"a": 2.1, "c": 3.9}, "root_mean_square_fermi_speed_1e6_m_per_s": 0.27, "states_of_both_spins_at_fermi_level_per_eV_per_atom": 0.83, "electron_phonon_coupling_lambda": 1.24, "transport_electron_phonon_coupling": 1.26, "phonon_energy_below_which_half_of_the_transport_coupling_lies_meV": 7.5, "phonon_energy_below_which_half_of_the_resistivity_at_77K_lies_meV": 6.7}, "structure": {"cell": {"a": 8.017, "c": 5.527}, "sites": [["Zr", "4d", "1/3", "2/3", 0], ["Zr", "6g", 0.2407, 0, 0.25], ["Rh", "6g", 0.604, 0, 0.25]], "relaxed_in": "r²SCAN", "starting_structure": "a calculated one, made by putting other elements into a structure from the Materials Project or the Crystallography Open Database and relaxing it with the learned potential PET-OMat"}, "ground_state": {"method": "r²SCAN", "program": "dft", "energy_above_hull_meV_per_atom": 19, "magnetic_order": "none"}, "notes_on_the_results": {"notes": ["In μΩ cm, the resistivity is 1207 times the transport coupling, λ_tr, over the square of the plasma energy in eV, times 0.98 for how fully 300 K excites the phonons, and times 0.94 for the rest: the current favours the states that scatter least, and the bands change within kT of the Fermi level. The rise with temperature and the value at 77 K are by Ziman's formula, which at 77 K lay 10 to 80% above the full Boltzmann equation in our tests.", "The mean free path is so short that a real crystal's resistivity would begin to saturate, below the value given. The wire is a square one along c, the best of three directions at right angles, whose walls scatter every electron diffusely. Wires in other directions may differ: in our two tests on cubic metals, they gave up to 7% more in NiAl, and about twice as much in ReO₃.", "The mean free path isn't scaled to the converged plasma energy, and its convergence with the mesh for the Fermi surface wasn't checked. With an eighth of the points on the mesh for the Fermi surface, the resistivity comes out 1% higher, and the wire's differs by 2%. The full mesh's density of states is within 3% of the converged one. The phonons' own mesh wasn't refined."]}, "run_times": {"this_property": ["r²SCAN single point, 2 runs (16 atoms): 9 s (36 k-points) and 28 s (324 k-points) on 4 vCPUs (Intel Xeon).", "r²SCAN relaxation (16 atoms, 175 k-points, 3 steps): 10 s on 16 vCPUs (Intel Xeon).", "r²SCAN DFPT electron–phonon coupling with its ground state, Boltzmann resistivity and Eliashberg equations (16 atoms, 6×6×6 k-mesh, 2×2×2 q-mesh, 16×16×16 fine k- and q-mesh): 28 min on 60 vCPUs (Intel Xeon).", "Together these used 28 vCPU-hours."]}}